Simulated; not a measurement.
{"formula": "ScRh5", "space_group": "Cmmm", "property": "relaxed structure and formation energy", "method": {"name": "r²SCAN", "program": "dft", "known_error": "On alloys and other crystals with few anions or none in our tests, it missed measured formation enthalpies by 0.05 eV per atom and volumes by 1.5% on average. Its competing phases and elements may have used any of our builds. Put on one zero, their energies agreed within 0.13 meV per atom in nine of ten, but about one magnetic run in fifty ended in another state."}, "notes": ["A learned potential took the relaxation's first steps, and DFT finished it. No distortion of lower symmetry was looked for, except any that an order of spins or orbitals brings, so the crystal may be unstable against one.", "The hull is built from a list of measured and predicted phases of these elements, in the same method. Most of those were relaxed by a learned potential and then loosely by DFT, which in a few left the potential's cell as it was.", "In our tests the cohesive energies of 22 transition metals missed by 0.4 eV per atom on average, and a compound carries its elements' errors in proportion.", "The states at the Fermi level are averaged over about 0.1 eV.", "A label such as Rh1 counts that element's sites, in the structure's order.", "The formation energy is relative to hcp Sc (ferromagnetic in r²SCAN, unlike the real metal; the moments lower that metal by about 40 meV per Sc atom) and fcc Rh.", "Our list of phases has no other structure of this formula, so none was compared."], "structure": {"cell": {"a": 3.845, "b": 11.797, "c": 3.831}, "sites": [["Sc", "2a", 0, 0, 0], ["Rh", "2c", 0.5, 0, 0.5], ["Rh", "4i", 0, 0.3293, 0], ["Rh", "4j", 0, 0.1717, 0.5]], "relaxed_in": "r²SCAN", "before_relaxation": {"source": "a calculated one from the Open Quantum Materials Database", "space_group": "Cmmm", "cell": {"a": 3.871, "b": 11.848, "c": 3.858}, "sites": [["Sc", "2a", 0, 0, 0], ["Rh", "2c", 0.5, 0, 0.5], ["Rh", "4i", 0, 0.3292, 0], ["Rh", "4j", 0, 0.1713, 0.5]]}}, "values": {"formation_energy_eV_per_atom": -0.4, "energy_above_hull_meV_per_atom": 58, "cohesive_energy_eV_per_atom": 5.61, "band_gap_eV": 0.0, "states_at_fermi_level_per_eV_per_atom": 1.11, "unenhanced_sommerfeld_coefficient_mJ_per_K2_per_mol_of_atoms": 2.62, "density_g_per_cm3": 10.69, "volume_Å3_per_atom": 14.48, "magnetic_order": "none", "dimensions_of_bonding": 3, "is_polar": false, "nearest_neighbours_Å": {"Rh–Rh": 2.67, "Sc–Rh": 2.71}, "neighbours": {"Sc": "12 Rh (4 at 2.71, 4 at 2.78 and 4 at 2.79 Å) [cuboctahedron]", "Rh1": "4 Sc at 2.71 Å and 8 Rh (4 at 2.78 and 4 at 2.79 Å) [cuboctahedron]", "Rh2": "10 Rh at 2.67 to 2.78 Å and 2 Sc at 2.78 Å [cuboctahedron]", "Rh3": "10 Rh (4 at 2.67, 4 at 2.71 and 2 at 2.79 Å) and 2 Sc at 2.79 Å [cuboctahedron]"}, "shortest_distances_of_other_pairs_Å": {"Sc–Sc": 3.83}, "lowest_mixture_of_other_formulas": [{"formula": "ScRh7", "space_group": "Fm-3m", "share_of_atoms": 0.667, "formation_energy_eV_per_atom": -0.364, "structure_is_from": "Alexandria"}, {"formula": "ScRh3", "space_group": "Pm-3m", "share_of_atoms": 0.333, "formation_energy_eV_per_atom": -0.646, "structure_is_from": "the Materials Project"}], "energy_above_that_mixture_meV_per_atom": 58}, "notes_on_the_results": {"notes": ["The relaxed crystal is itself among the listed phases, one from OQMD.", "No lower state came from starting with parallel or opposed spins."]}, "run_times": {"relaxation_and_ground_state": ["The learned potential PET-MAD, first guess at the structure, which DFT may not use (6 atoms): 13 s on 4 vCPUs (AMD EPYC).", "r²SCAN single point, 20 runs: from 6 s (6 atoms, 120 k-points, spin-polarised) to 33 s (12 atoms, 200 k-points, spin-polarised, light settings) on 4 vCPUs, summing to 4.2 min.", "r²SCAN relaxation (6 atoms, 480 k-points, 4 steps): 14 s on 4 vCPUs (Intel Xeon Platinum 8488C).", "r²SCAN single point with band energies (6 atoms, 480 k-points, bands at 375 k-points): 16 s on 4 vCPUs (Intel Xeon 6975P-C).", "Together these used 20 vCPU-minutes."]}}